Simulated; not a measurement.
{"formula": "BaCaAlF7", "space_group": "P2/c", "property": "infrared spectrum", "method": {"name": "r²SCAN, from the harmonic vibrations at Γ and the Born charges", "program": "dft", "known_error": "In our tests of r²SCAN on 200 measured infrared and Raman lines of 41 crystals, half of the frequencies were within 1.6% and nine in ten within 7%, soft ones worst, but no intensity was compared with a measurement."}, "notes": ["By symmetry, the optical modes are 29Ag + 31Bg, seen in Raman spectra alone; and 28Au + 29Bu, seen in infrared spectra alone.", "Only a few kinds of bond are examined in naming a mode's motion, so it may also stretch others.", "The lines are at their harmonic, transverse frequencies. Stability away from Γ wasn't calculated. Intensities are areas, averaged over directions and for a mole of the formula as it's written. A relative one has the largest as 100, and is null where symmetry forbids the line. Brackets give the direction of the field that is absorbed. Only the main shares of the kinetic energy are given.", "The remaining notes are on the crystal's structure and ground state.", "The gap of a halide in r²SCAN is typically 25 to 35% too narrow, by our tests."], "caution": "Some of these results are doubtful; see the notes after them.", "structure": {"cell": {"a": 5.349, "b": 5.366, "c": 19.323, "beta": 103.73}, "sites": [["Ba", "4g", 0.1822, 0.2389, 0.4325], ["Ca", "2e", 0, 0.6784, 0.25], ["Ca", "2f", 0.5, 0.2051, 0.25], ["Al", "4g", 0.3183, 0.226, 0.6195], ["F", "4g", 0.0041, 0.282, 0.5606], ["F", "4g", 0.1581, 0.0304, 0.6756], ["F", "4g", 0.224, 0.3612, 0.3079], ["F", "4g", 0.2619, 0.4848, 0.674], ["F", "4g", 0.3398, 0.0464, 0.0658], ["F", "4g", 0.3838, 0.8604, 0.3188], ["F", "4g", 0.4639, 0.4076, 0.5641]], "relaxed_in": "r²SCAN", "starting_structure": "a measured one from the Crystallography Open Database"}, "values": {"infrared_active_lines": 57, "strongest_line_cm-1": 573, "its_intensity_km_per_mol": 319, "total_intensity_km_per_mol": 2824, "highest_polar_longitudinal_frequency_cm-1": 688, "lines": [{"frequency_cm-1": 42, "symmetry": "Ag", "relative_intensity": null, "raman_active": true, "kinetic_energy": "F 52%, Ca 20%, Ba 18%"}, {"frequency_cm-1": 42, "symmetry": "Bg", "relative_intensity": null, "raman_active": true, "kinetic_energy": "F 53%, Ca 21%, Ba 16%"}, {"frequency_cm-1": 43, "symmetry": "Bu (⊥ b)", "relative_intensity": 1, "raman_active": false, "kinetic_energy": "Ba 72%, F 24%"}, {"frequency_cm-1": 43, "symmetry": "Au (∥ b)", "relative_intensity": 1, "raman_active": false, "kinetic_energy": "Ba 73%, F 23%"}, {"frequency_cm-1": 69, "symmetry": "Bg", "relative_intensity": null, "raman_active": true, "kinetic_energy": "Ba 75%, F 22%"}, {"frequency_cm-1": 72, "symmetry": "Ag", "relative_intensity": null, "raman_active": true, "kinetic_energy": "Ba 79%, F 19%"}, {"frequency_cm-1": 76, "symmetry": "Bu (⊥ b)", "relative_intensity": 5, "raman_active": false, "kinetic_energy": "F 51%, Ba 32%"}, {"frequency_cm-1": 76, "symmetry": "Au (∥ b)", "relative_intensity": 6, "raman_active": false, "kinetic_energy": "F 47%, Ba 37%"}, {"frequency_cm-1": 79, "symmetry": "Bg", "relative_intensity": null, "raman_active": true, "kinetic_energy": "F 76%, Ba 21%"}, {"frequency_cm-1": 82, "symmetry": "Ag", "relative_intensity": null, "raman_active": true, "kinetic_energy": "F 78%, Ba 17%"}, {"frequency_cm-1": 86, "symmetry": "Bu (⊥ b)", "relative_intensity": 3, "raman_active": false, "kinetic_energy": "F 90%", "motion": "turns AlF₆ groups"}, {"frequency_cm-1": 88, "symmetry": "Ag", "relative_intensity": null, "raman_active": true, "kinetic_energy": "F 57%, Ba 35%"}, {"frequency_cm-1": 88, "symmetry": "Au (∥ b)", "relative_intensity": 1, "raman_active": false, "kinetic_energy": "F 93%", "motion": "turns AlF₆ groups"}, {"frequency_cm-1": 88, "symmetry": "Bg", "relative_intensity": null, "raman_active": true, "kinetic_energy": "F 57%, Ba 37%"}, {"frequency_cm-1": 92, "symmetry": "Bg", "relative_intensity": null, "raman_active": true, "kinetic_energy": "Ba 58%, F 29%"}, {"frequency_cm-1": 97, "symmetry": "Au (∥ b)", "relative_intensity": 0, "raman_active": false, "kinetic_energy": "Ba 67%, F 28%"}, {"frequency_cm-1": 104, "symmetry": "Ag", "relative_intensity": null, "raman_active": true, "kinetic_energy": "Ba 87%"}, {"frequency_cm-1": 119, "symmetry": "Bu (⊥ b)", "relative_intensity": 14, "raman_active": false, "kinetic_energy": "F 67%, Ba 25%"}, {"frequency_cm-1": 121, "symmetry": "Bg", "relative_intensity": null, "raman_active": true, "kinetic_energy": "F 52%, Ba 35%"}, {"frequency_cm-1": 124, "symmetry": "Bg", "relative_intensity": null, "raman_active": true, "kinetic_energy": "F 52%, Ba 29%"}, {"frequency_cm-1": 127, "symmetry": "Ag", "relative_intensity": null, "raman_active": true, "kinetic_energy": "F 60%, Ba 32%"}, {"frequency_cm-1": 128, "symmetry": "Au (∥ b)", "relative_intensity": 11, "raman_active": false, "kinetic_energy": "F 59%, Ba 31%"}, {"frequency_cm-1": 128, "symmetry": "Bu (⊥ b)", "relative_intensity": 39, "raman_active": false, "kinetic_energy": "F 55%, Ba 38%"}, {"frequency_cm-1": 134, "symmetry": "Ag", "relative_intensity": null, "raman_active": true, "kinetic_energy": "F 84%", "motion": "turns AlF₆ groups"}, {"frequency_cm-1": 134, "symmetry": "Bg", "relative_intensity": null, "raman_active": true, "kinetic_energy": "F 81%", "motion": "turns AlF₆ groups"}, {"frequency_cm-1": 139, "symmetry": "Au (∥ b)", "relative_intensity": 7, "raman_active": false, "kinetic_energy": "F 89%", "motion": "turns AlF₆ groups"}, {"frequency_cm-1": 143, "symmetry": "Bu (⊥ b)", "relative_intensity": 14, "raman_active": false, "kinetic_energy": "F 74%, Ba 18%"}, {"frequency_cm-1": 144, "symmetry": "Bg", "relative_intensity": null, "raman_active": true, "kinetic_energy": "F 82%"}, {"frequency_cm-1": 144, "symmetry": "Ag", "relative_intensity": null, "raman_active": true, "kinetic_energy": "F 82%"}, {"frequency_cm-1": 149, "symmetry": "Bu (⊥ b)", "relative_intensity": 11, "raman_active": false, "kinetic_energy": "F 75%"}, {"frequency_cm-1": 149, "symmetry": "Au (∥ b)", "relative_intensity": 7, "raman_active": false, "kinetic_energy": "F 83%", "motion": "turns AlF₆ groups"}, {"frequency_cm-1": 159, "symmetry": "Bu (⊥ b)", "relative_intensity": 0, "raman_active": false, "kinetic_energy": "F 67%, Ca 29%"}, {"frequency_cm-1": 160, "symmetry": "Bg", "relative_intensity": null, "raman_active": true, "kinetic_energy": "F 56%, Ca 40%"}, {"frequency_cm-1": 162, "symmetry": "Ag", "relative_intensity": null, "raman_active": true, "kinetic_energy": "F 80%", "motion": "shifts AlF₆ groups"}, {"frequency_cm-1": 172, "symmetry": "Au (∥ b)", "relative_intensity": 0, "raman_active": false, "kinetic_energy": "F 68%"}, {"frequency_cm-1": 173, "symmetry": "Bu (⊥ b)", "relative_intensity": 4, "raman_active": false, "kinetic_energy": "F 58%, Ca 36%"}, {"frequency_cm-1": 175, "symmetry": "Bg", "relative_intensity": null, "raman_active": true, "kinetic_energy": "F 61%, Ca 31%"}, {"frequency_cm-1": 195, "symmetry": "Ag", "relative_intensity": null, "raman_active": true, "kinetic_energy": "F 61%, Ca 28%"}, {"frequency_cm-1": 197, "symmetry": "Au (∥ b)", "relative_intensity": 17, "raman_active": false, "kinetic_energy": "F 60%, Ca 24%"}, {"frequency_cm-1": 197, "symmetry": "Bu (⊥ b)", "relative_intensity": 22, "raman_active": false, "kinetic_energy": "F 49%, Ca 45%"}, {"frequency_cm-1": 199, "symmetry": "Bg", "relative_intensity": null, "raman_active": true, "kinetic_energy": "F 51%, Ca 42%"}, {"frequency_cm-1": 201, "symmetry": "Au (∥ b)", "relative_intensity": 16, "raman_active": false, "kinetic_energy": "F 85%"}, {"frequency_cm-1": 202, "symmetry": "Ag", "relative_intensity": null, "raman_active": true, "kinetic_energy": "F 84%"}, {"frequency_cm-1": 227, "symmetry": "Bu (⊥ b)", "relative_intensity": 4, "raman_active": false, "kinetic_energy": "F 66%, Ca 27%"}, {"frequency_cm-1": 231, "symmetry": "Bg", "relative_intensity": null, "raman_active": true, "kinetic_energy": "F 81%, Ca 16%", "motion": "bends AlF₆ groups"}, {"frequency_cm-1": 231, "symmetry": "Au (∥ b)", "relative_intensity": 18, "raman_active": false, "kinetic_energy": "F 86%", "motion": "bends AlF₆ groups"}, {"frequency_cm-1": 231, "symmetry": "Bu (⊥ b)", "relative_intensity": 16, "raman_active": false, "kinetic_energy": "F 86%", "motion": "bends AlF₆ groups"}, {"frequency_cm-1": 232, "symmetry": "Ag", "relative_intensity": null, "raman_active": true, "kinetic_energy": "F 86%", "motion": "bends AlF₆ groups"}, {"frequency_cm-1": 235, "symmetry": "Bg", "relative_intensity": null, "raman_active": true, "kinetic_energy": "F 84%, Ca 15%", "motion": "bends AlF₆ groups"}, {"frequency_cm-1": 235, "symmetry": "Au (∥ b)", "relative_intensity": 3, "raman_active": false, "kinetic_energy": "F 78%, Ca 19%", "motion": "bends AlF₆ groups"}, {"frequency_cm-1": 241, "symmetry": "Ag", "relative_intensity": null, "raman_active": true, "kinetic_energy": "F 85%", "motion": "bends AlF₆ groups"}, {"frequency_cm-1": 241, "symmetry": "Bu (⊥ b)", "relative_intensity": 9, "raman_active": false, "kinetic_energy": "F 67%, Ca 31%"}, {"frequency_cm-1": 242, "symmetry": "Au (∥ b)", "relative_intensity": 0, "raman_active": false, "kinetic_energy": "F 97%", "motion": "bends AlF₆ groups"}, {"frequency_cm-1": 242, "symmetry": "Bg", "relative_intensity": null, "raman_active": true, "kinetic_energy": "F 80%, Ca 19%", "motion": "bends AlF₆ groups"}, {"frequency_cm-1": 243, "symmetry": "Bu (⊥ b)", "relative_intensity": 12, "raman_active": false, "kinetic_energy": "F 80%, Ca 19%", "motion": "bends AlF₆ groups"}, {"frequency_cm-1": 245, "symmetry": "Ag", "relative_intensity": null, "raman_active": true, "kinetic_energy": "F 90%", "motion": "bends AlF₆ groups"}, {"frequency_cm-1": 248, "symmetry": "Bg", "relative_intensity": null, "raman_active": true, "kinetic_energy": "F 64%, Ca 32%"}, {"frequency_cm-1": 251, "symmetry": "Bu (⊥ b)", "relative_intensity": 33, "raman_active": false, "kinetic_energy": "Ca 62%, F 37%"}, {"frequency_cm-1": 257, "symmetry": "Ag", "relative_intensity": null, "raman_active": true, "kinetic_energy": "Ca 51%, F 44%"}, {"frequency_cm-1": 262, "symmetry": "Au (∥ b)", "relative_intensity": 5, "raman_active": false, "kinetic_energy": "Ca 52%, F 35%"}, {"frequency_cm-1": 267, "symmetry": "Bg", "relative_intensity": null, "raman_active": true, "kinetic_energy": "Ca 54%, F 42%"}, {"frequency_cm-1": 310, "symmetry": "Bu (⊥ b)", "relative_intensity": 12, "raman_active": false, "kinetic_energy": "F 88%", "motion": "bends AlF₆ groups"}, {"frequency_cm-1": 319, "symmetry": "Bg", "relative_intensity": null, "raman_active": true, "kinetic_energy": "F 94%", "motion": "bends AlF₆ groups"}, {"frequency_cm-1": 319, "symmetry": "Au (∥ b)", "relative_intensity": 0, "raman_active": false, "kinetic_energy": "F 89%"}, {"frequency_cm-1": 322, "symmetry": "Ag", "relative_intensity": null, "raman_active": true, "kinetic_energy": "F 90%"}, {"frequency_cm-1": 330, "symmetry": "Bu (⊥ b)", "relative_intensity": 3, "raman_active": false, "kinetic_energy": "F 94%", "motion": "bends AlF₆ groups"}, {"frequency_cm-1": 330, "symmetry": "Au (∥ b)", "relative_intensity": 6, "raman_active": false, "kinetic_energy": "F 94%", "motion": "bends AlF₆ groups"}, {"frequency_cm-1": 332, "symmetry": "Bg", "relative_intensity": null, "raman_active": true, "kinetic_energy": "F 94%", "motion": "bends AlF₆ groups"}, {"frequency_cm-1": 332, "symmetry": "Ag", "relative_intensity": null, "raman_active": true, "kinetic_energy": "F 94%", "motion": "bends AlF₆ groups"}, {"frequency_cm-1": 340, "symmetry": "Bu (⊥ b)", "relative_intensity": 20, "raman_active": false, "kinetic_energy": "F 90%", "motion": "bends AlF₆ groups"}, {"frequency_cm-1": 344, "symmetry": "Bg", "relative_intensity": null, "raman_active": true, "kinetic_energy": "F 94%", "motion": "bends AlF₆ groups"}, {"frequency_cm-1": 345, "symmetry": "Au (∥ b)", "relative_intensity": 4, "raman_active": false, "kinetic_energy": "F 94%", "motion": "bends AlF₆ groups"}, {"frequency_cm-1": 346, "symmetry": "Ag", "relative_intensity": null, "raman_active": true, "kinetic_energy": "F 96%", "motion": "bends AlF₆ groups"}, {"frequency_cm-1": 352, "symmetry": "Ag", "relative_intensity": null, "raman_active": true, "kinetic_energy": "F 95%", "motion": "bends AlF₆ groups"}, {"frequency_cm-1": 357, "symmetry": "Bg", "relative_intensity": null, "raman_active": true, "kinetic_energy": "F 81%, Ca 17%"}, {"frequency_cm-1": 357, "symmetry": "Bu (⊥ b)", "relative_intensity": 13, "raman_active": false, "kinetic_energy": "F 85%"}, {"frequency_cm-1": 361, "symmetry": "Au (∥ b)", "relative_intensity": 0, "raman_active": false, "kinetic_energy": "F 96%"}, {"frequency_cm-1": 370, "symmetry": "Au (∥ b)", "relative_intensity": 13, "raman_active": false, "kinetic_energy": "F 87%"}, {"frequency_cm-1": 370, "symmetry": "Ag", "relative_intensity": null, "raman_active": true, "kinetic_energy": "F 82%"}, {"frequency_cm-1": 378, "symmetry": "Ag", "relative_intensity": null, "raman_active": true, "kinetic_energy": "F 95%", "motion": "stretches Al–F antisymmetrically"}, {"frequency_cm-1": 378, "symmetry": "Bu (⊥ b)", "relative_intensity": 21, "raman_active": false, "kinetic_energy": "F 86%", "motion": "stretches Al–F antisymmetrically"}, {"frequency_cm-1": 382, "symmetry": "Bu (⊥ b)", "relative_intensity": 53, "raman_active": false, "kinetic_energy": "F 79%", "motion": "bends AlF₆ groups"}, {"frequency_cm-1": 383, "symmetry": "Bg", "relative_intensity": null, "raman_active": true, "kinetic_energy": "F 92%", "motion": "stretches Al–F antisymmetrically"}, {"frequency_cm-1": 384, "symmetry": "Au (∥ b)", "relative_intensity": 6, "raman_active": false, "kinetic_energy": "F 94%"}, {"frequency_cm-1": 385, "symmetry": "Au (∥ b)", "relative_intensity": 29, "raman_active": false, "kinetic_energy": "F 78%, Al 16%", "motion": "bends AlF₆ groups"}, {"frequency_cm-1": 385, "symmetry": "Bg", "relative_intensity": null, "raman_active": true, "kinetic_energy": "F 97%", "motion": "stretches Al–F antisymmetrically"}, {"frequency_cm-1": 386, "symmetry": "Bu (⊥ b)", "relative_intensity": 16, "raman_active": false, "kinetic_energy": "F 84%, Al 15%", "motion": "bends AlF₆ groups"}, {"frequency_cm-1": 390, "symmetry": "Bg", "relative_intensity": null, "raman_active": true, "kinetic_energy": "F 76%, Al 18%", "motion": "bends AlF₆ groups"}, {"frequency_cm-1": 391, "symmetry": "Ag", "relative_intensity": null, "raman_active": true, "kinetic_energy": "F 87%"}, {"frequency_cm-1": 392, "symmetry": "Ag", "relative_intensity": null, "raman_active": true, "kinetic_energy": "F 86%"}, {"frequency_cm-1": 395, "symmetry": "Bu (⊥ b)", "relative_intensity": 8, "raman_active": false, "kinetic_energy": "F 81%", "motion": "bends AlF₆ groups"}, {"frequency_cm-1": 401, "symmetry": "Au (∥ b)", "relative_intensity": 0, "raman_active": false, "kinetic_energy": "F 93%", "motion": "stretches Al–F antisymmetrically"}, {"frequency_cm-1": 405, "symmetry": "Bg", "relative_intensity": null, "raman_active": true, "kinetic_energy": "F 65%, Al 19%, Ca 16%", "motion": "bends AlF₆ groups"}, {"frequency_cm-1": 416, "symmetry": "Bu (⊥ b)", "relative_intensity": 3, "raman_active": false, "kinetic_energy": "F 87%"}, {"frequency_cm-1": 416, "symmetry": "Bg", "relative_intensity": null, "raman_active": true, "kinetic_energy": "F 87%"}, {"frequency_cm-1": 417, "symmetry": "Ag", "relative_intensity": null, "raman_active": true, "kinetic_energy": "F 88%", "motion": "bends AlF₆ groups"}, {"frequency_cm-1": 422, "symmetry": "Au (∥ b)", "relative_intensity": 0, "raman_active": false, "kinetic_energy": "F 90%", "motion": "bends AlF₆ groups"}, {"frequency_cm-1": 424, "symmetry": "Bu (⊥ b)", "relative_intensity": 4, "raman_active": false, "kinetic_energy": "F 79%"}, {"frequency_cm-1": 429, "symmetry": "Ag", "relative_intensity": null, "raman_active": true, "kinetic_energy": "F 89%", "motion": "bends AlF₆ groups"}, {"frequency_cm-1": 430, "symmetry": "Au (∥ b)", "relative_intensity": 2, "raman_active": false, "kinetic_energy": "F 92%"}, {"frequency_cm-1": 432, "symmetry": "Bg", "relative_intensity": null, "raman_active": true, "kinetic_energy": "F 77%, Ca 21%"}, {"frequency_cm-1": 536, "symmetry": "Bu (⊥ b)", "relative_intensity": 9, "raman_active": false, "kinetic_energy": "F 88%", "motion": "stretches Al–F"}, {"frequency_cm-1": 536, "symmetry": "Au (∥ b)", "relative_intensity": 6, "raman_active": false, "kinetic_energy": "F 88%", "motion": "stretches Al–F"}, {"frequency_cm-1": 538, "symmetry": "Ag", "relative_intensity": null, "raman_active": true, "kinetic_energy": "F 90%", "motion": "stretches Al–F"}, {"frequency_cm-1": 539, "symmetry": "Bg", "relative_intensity": null, "raman_active": true, "kinetic_energy": "F 86%", "motion": "stretches Al–F"}, {"frequency_cm-1": 573, "symmetry": "Bu (⊥ b)", "relative_intensity": 100, "raman_active": false, "kinetic_energy": "Al 53%, F 47%", "motion": "stretches Al–F antisymmetrically"}, {"frequency_cm-1": 580, "symmetry": "Ag", "relative_intensity": null, "raman_active": true, "kinetic_energy": "Al 58%, F 42%", "motion": "stretches Al–F antisymmetrically"}, {"frequency_cm-1": 581, "symmetry": "Bg", "relative_intensity": null, "raman_active": true, "kinetic_energy": "Al 59%, F 41%", "motion": "stretches Al–F antisymmetrically"}, {"frequency_cm-1": 583, "symmetry": "Au (∥ b)", "relative_intensity": 22, "raman_active": false, "kinetic_energy": "Al 55%, F 45%", "motion": "stretches Al–F antisymmetrically"}, {"frequency_cm-1": 584, "symmetry": "Bu (⊥ b)", "relative_intensity": 54, "raman_active": false, "kinetic_energy": "Al 57%, F 42%", "motion": "stretches Al–F antisymmetrically"}, {"frequency_cm-1": 589, "symmetry": "Au (∥ b)", "relative_intensity": 99, "raman_active": false, "kinetic_energy": "F 50%, Al 49%", "motion": "stretches Al–F antisymmetrically"}, {"frequency_cm-1": 598, "symmetry": "Ag", "relative_intensity": null, "raman_active": true, "kinetic_energy": "F 51%, Al 48%", "motion": "stretches Al–F antisymmetrically"}, {"frequency_cm-1": 602, "symmetry": "Bg", "relative_intensity": null, "raman_active": true, "kinetic_energy": "F 53%, Al 46%", "motion": "stretches Al–F antisymmetrically"}, {"frequency_cm-1": 625, "symmetry": "Bu (⊥ b)", "relative_intensity": 95, "raman_active": false, "kinetic_energy": "Al 52%, F 47%", "motion": "stretches Al–F antisymmetrically"}, {"frequency_cm-1": 678, "symmetry": "Au (∥ b)", "relative_intensity": 4, "raman_active": false, "kinetic_energy": "Al 60%, F 39%", "motion": "stretches Al–F antisymmetrically"}, {"frequency_cm-1": 679, "symmetry": "Ag", "relative_intensity": null, "raman_active": true, "kinetic_energy": "Al 58%, F 42%", "motion": "stretches Al–F antisymmetrically"}, {"frequency_cm-1": 679, "symmetry": "Bg", "relative_intensity": null, "raman_active": true, "kinetic_energy": "Al 57%, F 42%", "motion": "stretches Al–F antisymmetrically"}]}, "ground_state": {"method": "r²SCAN", "program": "dft", "energy_above_hull_meV_per_atom": 0, "magnetic_order": "none"}, "notes_on_the_results": {"notes": ["The second strongest line, at 589 cm⁻¹, is 99% as strong as the strongest, so a small error could make them change places.", "The Born charges, as means over directions and each element's atoms, are 2.64 for Ba, 2.38 for Ca, 2.82 for Al and −1.12 for F. A line's dipole needn't follow from the mean Born charges, since their principal values run from −1.54 to −0.75 for F."]}, "run_times": {"this_property": ["r²SCAN DFPT Γ-point phonons, permittivity and Born charges with their ground state (40 atoms, 18 k-points, further k-points of its own for the field's response): 2.8 min on 16 vCPUs (AMD EPYC)."]}}